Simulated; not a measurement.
{"formula": "Na2Ba2B10O17(OH)2", "space_group": "C2", "property": "effective masses", "method": {"name": "r²SCAN without spin–orbit coupling or phonons, as the bare bands' conductivity masses, averaged over each edge's carriers at 300 K", "program": "The DFT code and BoltzTraP2 26.3.1", "known_error": "We have no test on bands as narrow as its holes', whose masses depend strongly on the functional, and whose real carriers often hop as small polarons, while in our tests the electrons' masses of 12 semiconductors were 8% off HSE06's."}, "notes": ["A carrier's mass is the harmonic mean over directions.", "The distance to the next band is the least at one k-point, among the states within 0.1 eV of the edge.", "A density-of-states mass gives the effective density of states at 300 K, and can lie under the conductivity mass where a band isn't parabolic.", "Values are capped at 50 mₑ. A heavier mass is only rough, and the interpolation's noise can make it far too light.", "The remaining notes are on the crystal's structure and ground state.", "The gap in r²SCAN is typically 20 to 30% too narrow, by our tests."], "structure": {"cell": {"a": 11.452, "b": 6.678, "c": 9.339, "beta": 93.68}, "sites": [["Na", "2a", 0, -0.0026, 0], ["Na", "2a", 0, 0.4821, 0], ["Ba", "4c", 0.1685, 0.1899, 0.3934], ["H", "4c", 0.2119, 0.8559, 0.828], ["B", "4c", 0.0325, 0.5194, 0.6735], ["B", "4c", 0.0521, 0.8854, 0.6365], ["B", "4c", 0.1173, 0.7515, 0.23], ["B", "4c", 0.1637, 0.2086, 0.7245], ["B", "4c", 0.2485, 0.2507, 0.9721], ["O", "2b", 0, 0.9582, 0.5], ["O", "4c", 0.0295, 0.9024, 0.2491], ["O", "4c", 0.066, 0.3236, 0.6517], ["O", "4c", 0.069, 0.5475, 0.2591], ["O", "4c", 0.0942, 0.6741, 0.6232], ["O", "4c", 0.1404, 0.7506, 0.0718], ["O", "4c", 0.1501, 0.2236, 0.8834], ["O", "4c", 0.1588, 0.001, 0.6759], ["O", "4c", 0.2257, 0.7962, 0.3131], ["O", "4c", 0.2285, 0.2788, 0.1146]], "relaxed_in": "r²SCAN", "starting_structure": "a measured one from the Crystallography Open Database"}, "values": {"electron_mass_mₑ": 0.66, "electron_masses_by_direction_mₑ": {"along b": 0.56, "at 9° from [101]": 0.68, "at 3° from [10−1]": 0.78}, "electron_density_of_states_mass_mₑ": 0.65, "effective_density_of_conduction_states_at_300_K_per_cm3": 1.3e+19, "conduction_bottom_at": "Γ", "distance_to_the_next_conduction_band_eV": 1.36, "hole_mass_mₑ": 17, "hole_masses_by_direction_mₑ": {"normal to the bc plane": 8.7, "along b": 25, "along c": "over 50"}, "hole_density_of_states_mass_mₑ": 11, "effective_density_of_valence_states_at_300_K_per_cm3": 8.8e+20, "valence_top_at": "Γ", "distance_to_the_next_valence_band_eV": 0.3}, "ground_state": {"method": "r²SCAN", "program": "dft", "energy_above_hull_meV_per_atom": 0, "magnetic_order": "none"}, "notes_on_the_results": {"notes": ["Holes, whose edge lies at Γ: 8.72 mₑ normal to the bc plane, 24.9 along b and 52 along c, with a harmonic mean of 17.2. Their density-of-states mass, with all bands and valleys, is 10.7 mₑ. At the edge's own wavevector, the next band lies 0.32 eV lower. Among the states within 0.1 eV of the edge, that vertical distance falls to about 0.30 eV."]}, "run_times": {"this_property": ["r²SCAN single point with band energies, 5 runs (35 atoms, 30 k-points): from 18 s (bands at 46 k-points) to 89 s (bands at 320 k-points) on 16 vCPUs (AMD EPYC), summing to 4.7 min.", "BoltzTraP2, band interpolation and Boltzmann transport (35 atoms, 3 bands, 304 irreducible k-points): 3 s on 4 vCPUs (Intel Xeon).", "Together these used 75 vCPU-minutes."]}}